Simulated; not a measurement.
{"formula": "Sr3MnSi2O8", "space_group": "P-3m1", "property": "magnetocrystalline anisotropy and orbital moments", "method": {"name": "r²SCAN with spin–orbit coupling, in the projected form, by second variation", "program": "dft", "known_error": "On insulators with first-row d³ or high-spin d⁵ ions in our tests, it missed the measured anisotropy by up to 0.35 meV per magnetic atom. On eight of those in the DFT code, second variation missed by up to 0.13 meV, which was half of that crystal's measured value, and gave the wrong sign for one with a tiny anisotropy. r²SCAN has no unique form for spins that can tilt. On 60 random magnets with small cells, in the DFT code but with older PAW data and coarser k-meshes, the spin–orbit part in its multicollinear form, which we trust less, differed from the projected form's by a median of 21%, and had the other sign for 6. In the projected form, second variation came within 10% of self-consistent runs for 56 of the 58 of those that had both."}, "notes": ["These values belong to the calculated collinear order, which may well not be the real one, and another order would have others.", "The anisotropy is for 0 K, and includes the dipolar energy.", "An element's sites are numbered as they come in the structure.", "The remaining notes are on the crystal's structure and ground state.", "In our tests on oxides of divalent Mn or Ni, the gap in r²SCAN with a U was mostly too narrow, by up to 1.8 eV.", "r²SCAN+U can choose the wrong magnetic order, or give one to a crystal that really has none."], "values": {"anisotropy_constant_MJ_per_m3": 0.0085, "anisotropy_energy_meV_per_magnetic_atom": 0.0098, "easy_axis": "[−0.01 −0.03 1]", "hard_axis": "[0.50 1 0.01]", "direction_is_clear_of_the_known_error": false}, "structure": {"cell": {"a": 5.519, "c": 6.988}, "sites": [["Sr", "1a", 0, 0, 0], ["Sr", "2d", "1/3", "2/3", 0.3425], ["Mn", "1b", 0, 0, 0.5], ["Si", "2d", "1/3", "2/3", 0.7852], ["O", "2d", "1/3", "2/3", 0.0131], ["O", "6i", 0.1754, 0.8246, 0.6928]], "relaxed_in": "r²SCAN+U (U = 1.7 eV on Mn)", "starting_structure": "a calculated one from the Alexandria database"}, "ground_state": {"method": "r²SCAN+U", "program": "dft", "energy_above_hull_meV_per_atom": 15, "magnetic_order": "antiferromagnetic"}, "notes_on_the_results": {"notes": ["In the calculated order, spins are opposed in 2/3 of the Mn–Mn pairs at 5.52 Å and in none at 6.99 Å. The real crystal's pattern can be another.", "Spin–orbit coupling is added to the collinear state by second variation. In r²SCAN the spin moments within atomic spheres are Mn ±4.21, O2 ±0.03 μB. This calculation leaves out the U, so its moments and gap differ from the ground state's. Without spin–orbit coupling, and on a rough k-mesh, the gap is about 3.4 eV.", "The easiest direction comes out as [−0.01 −0.03 1]. Spins along a cost 0.0098 meV per magnetic atom more, and along [0.50 1 0.01], the hardest, 0.0533. The barrier between the first two is K = 0.0085 MJ/m³. K is less than semilocal functionals usually miss by in an insulator, so which direction is easier isn't settled. The order has less symmetry than the crystal, and this is for the domain whose spins are reversed by the shortest step along [110] and kept by that along a.", "In meV per magnetic atom, the energy along a less that along [−0.01 −0.03 1] is made of +0.0104 from spin–orbit coupling in second variation and −0.0007 from the dipolar fields between the atoms (without a sample's shape). Half the change in each element's spin–orbit energy is Sr +0.0015, Mn +0.0126, Si −0.0007, O −0.0026. That splits what two elements cause together equally between them, and would add up to the first part if second order were exact.", "Orbital moments projected on orthogonalised (Löwdin) atomic orbitals are all under 0.002 μB.", "The dipolar part is summed over the spin density of the run without spin–orbit coupling. It leaves out each atom's field on itself, taking an atom to be all the points that lie nearest to it. With touching spheres as the atoms, it would be −0.0072 meV per magnetic atom, in place of −0.0007.", "In its projected form, r²SCAN sees the spin density only along the direction that is being tested, so a tilt of the spins away from that direction has no exchange field.", "The finest k-mesh has 192 points, with a smearing of 0.05 eV. The directions are compared by their free energies at that smearing. The PAW data and the cutoff, of 594 eV, are the defaults of the DFT code."]}, "run_times": {"this_property": ["r²SCAN single point (28 atoms, 24 k-points, spin-polarised): 44 s on 4 vCPUs (Intel Xeon).", "NumPy and SciPy, dipolar sum over the spin density: 37 s on 4 vCPUs (Intel Xeon).", "r²SCAN single point with force-theorem magnetic anisotropy, continued from the converged state, 2 runs (28 atoms, 24 k-points, spin-polarised): 3.1 min and 11 min (192-point k-mesh for the non-self-consistent bands) on 4 vCPUs (Intel Xeon).", "Together these used 62 vCPU-minutes."]}}